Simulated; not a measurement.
{"material": "Cmcm NiB(010) on P6₃/mmc V₂AlC(0001)", "family": "joints between two conductors", "design": {"substrate": "V2AlC", "film": "NiB", "fit": 1}, "method": "One abrupt interface between two stoichiometric slabs in vacuum, at 0 K, with the film strained to the substrate. Indices are on the axes of each space group's standard setting. Each crystal was relaxed beforehand in r²SCAN+rVV10 in VASP. The learned potential PET-MAD ranked its faces and endings, and with D3 chose the arrangement, and but for magnetic metals and some other magnets set the film's thinning and inner displacements and each slab's far face, which DFT holds as they are. r²SCAN+rVV10 in our DFT code (PAW, 480 eV, dipole correction) relaxed up to 6 Å on each side of the interface, and the same atoms of each slab alone, for up to three pairs of endings. The values are those of the pair with the highest work of separation less the cost of its two cuts, which is the potential's less what the bare slabs gain in DFT.", "check_against_measurements": {"summary": "The works were compared with published values for 30 pairs. The 6 pairs of solid elements, whose values rest on estimated surface energies, were 0.27 J/m² off (root mean square), but the 24 of a metal on a carbide, nitride or boride, mostly measured as liquid drops and then raised by 28% (the median by which the solid metals' calculated surface energies exceed their liquids' measured surface tensions), were 1.3 J/m² too high on average, and their differences hardly beat predicting none (1.15 against 1.26 J/m²). The work functions of 41 faces, nearly all of elements, were 0.31 eV off, and 0.11 eV too low on average. Works between other compounds, and the distance, are unchecked. About a fifth of the library was added after this comparison: most of its magnets, ordered alloys and semimetals, every crystal of over 24 atoms, and those with Pr, Nd or a noble gas.", "properties": {"work of separation": {"bar": "missed, with an error in a change of 1.18 J/m², against a bar of 0.45 and 1.44 for predicting no change", "least_change_taken_as_resolved": "1.45 J/m²"}, "contact potential": {"bar": "missed, with an error in a change of 0.41 eV, against a bar of 0.30 and 0.82 for predicting no change", "least_change_taken_as_resolved": "0.45 eV"}}}, "warnings": ["Nothing tests how far the two crystals would react in time, or whether this interface could be grown. Other faces, endings or oxygen contents can give very different values."], "caution": "Some of these results are doubtful; see the notes after them.", "substrate": {"formula": "V2AlC", "space_group": "P6_3/mmc", "lattice_lengths_A": [2.88, 2.88, 13.097], "face": "(0001)", "cells_in_the_ending": 1, "outer_planes_before_relaxing": "V, C at 1.1 Å, V at 2.3 Å", "on_the_relaxed_bare_face": "each element's outermost atom lies at a depth of 0.0 Å for V, 1.0 Å for C and 4.4 Å for Al", "bare_work_function_eV": 4.9}, "film": {"formula": "NiB", "space_group": "Cmcm", "lattice_lengths_A": [2.908, 7.304, 2.959], "face": "(010)", "cells_in_the_ending": 1, "outer_planes_before_relaxing": "Ni, B at 0.6 Å, B at 1.6 Å, Ni at 2.1 Å", "on_the_relaxed_bare_face": "each element's outermost atom lies at a depth of 0.0 Å for Ni and 0.4 Å for B", "note": "The lattice lengths are the unstrained crystal's, and the bare levels the strained film's.", "bare_work_function_eV": 5.16}, "fit": "5 cells of NiB(010) on 6 of V₂AlC(0001), with [100] along [11-20], in 43.1 Å² and 108 atoms; the film is strained by +1.1% and −1.0% in the plane and +0.2% along its normal", "values": {"work_of_separation_J_per_m2": 4.46, "shortest_distance_across_A": 2.15, "contact_potential_eV": 0.25}, "standard_errors": {}, "definitions": {"work_of_separation_J_per_m2": "The energy to part the interface into two relaxed slabs, with the film still strained.", "shortest_distance_across_A": "The shortest distance between an atom of the substrate and one of the film.", "contact_potential_eV": "The film's work function less the substrate's, on the bare faces that join."}, "search": ["the learned potential PET-MAD, with D3's dispersion, relaxed 32 placings of 2 pairs of endings, and has a work of separation of 5.08 J/m² for this one", "V₂AlC ends, before relaxing and in one cell of its face, in V, C at 1.1 Å, V at 2.3 Å", "NiB ends, before relaxing and in one cell of its face, in Ni, B at 0.6 Å, B at 1.6 Å, Ni at 2.1 Å"], "other_endings": [], "bonding": "shortest distance across 2.15 Å (B–V, the film's atom first); contacts within 1.17 times their covalent radii and 0.7 Å of both atoms' shortest: B–V 23.2 per nm² at 2.15–2.67 Å, Ni–V 34.8 per nm² at 2.29–3.04 Å", "structure": {"cell_A": [[2.88, 0.0, 0.0], [0.0, 14.964, 0.0], [0.0, 0.0, 35.84]], "symbols": "Al V C V Al V C V Al V C V Al V C V Al V C V Al V C V Al V C V Al V C V Al V C V Al V C V Al V C V Al V C V Ni B B Ni Ni B B Ni Ni B B Ni Ni B B Ni Ni B B Ni Ni B B Ni Ni B B Ni Ni B B Ni Ni B B Ni Ni B B Ni Ni B B Ni Ni B B Ni Ni B B Ni Ni B B Ni Ni B B Ni", "substrate_atoms": 48, "positions_from_the_learned_potential_A": [[0.0, 1.67, 6.83], [1.44, 0.83, 9.03], [0.0, 0.0, 10.15], [0.0, 1.67, 11.29], [1.44, 0.83, 13.43], [0.0, 1.66, 15.71], [0.0, 14.93, 16.84], [1.44, 0.82, 17.94], [1.44, 4.16, 6.83], [0.0, 3.33, 9.03], [1.44, 2.5, 10.15], [1.44, 4.16, 11.29], [0.0, 3.33, 13.43], [1.44, 4.12, 15.62], [1.44, 2.52, 16.84], [0.0, 3.44, 17.93], [0.0, 6.65, 6.83], [1.44, 5.82, 9.03], [0.0, 4.99, 10.15], [0.0, 6.65, 11.29], [1.44, 5.82, 13.43], [0.0, 6.63, 15.49], [0.0, 5.01, 16.68], [1.44, 5.98, 17.71], [1.44, 9.15, 6.83], [0.0, 8.31, 9.03], [1.44, 7.49, 10.15], [1.44, 9.15, 11.29], [0.0, 8.31, 13.43], [1.44, 9.15, 15.48], [1.44, 7.52, 16.55], [0.0, 8.32, 17.71], [0.0, 11.64, 6.83], [1.44, 10.81, 9.03], [0.0, 9.98, 10.15], [0.0, 11.64, 11.29], [1.44, 10.81, 13.43], [0.0, 11.67, 15.62], [0.0, 9.96, 16.59], [1.44, 10.61, 17.78], [1.44, 14.14, 6.83], [0.0, 13.3, 9.03], [1.44, 12.47, 10.15], [1.44, 14.13, 11.29], [2.88, 13.3, 13.43], [1.44, 14.12, 15.69], [1.44, 12.4, 16.8], [0.0, 13.21, 17.94], [1.44, 0.8, 29.01], [0.0, 14.26, 28.6], [0.0, 0.8, 27.58], [1.44, 14.26, 26.96], [2.88, 0.8, 25.48], [1.44, 14.26, 24.91], [1.44, 0.8, 23.92], [0.0, 14.27, 23.37], [1.44, 0.81, 21.86], [0.0, 14.33, 21.32], [0.0, 0.82, 20.06], [1.44, 14.24, 19.88], [1.44, 12.77, 29.01], [0.0, 11.27, 28.6], [0.0, 12.77, 27.58], [1.44, 11.27, 26.96], [2.88, 12.77, 25.48], [1.44, 11.27, 24.91], [1.44, 12.76, 23.93], [0.0, 11.23, 23.32], [1.44, 12.78, 21.91], [2.88, 11.2, 21.24], [2.88, 12.82, 20.34], [1.44, 11.49, 19.86], [1.44, 9.78, 29.01], [0.0, 8.28, 28.6], [0.0, 9.78, 27.58], [1.44, 8.28, 26.96], [2.88, 9.77, 25.48], [1.44, 8.28, 24.91], [1.44, 9.77, 23.88], [0.0, 8.32, 23.32], [1.44, 9.74, 21.73], [0.0, 8.24, 21.21], [2.88, 9.71, 19.9], [1.44, 8.06, 19.78], [1.44, 6.78, 29.01], [0.0, 5.29, 28.6], [0.0, 6.78, 27.58], [1.44, 5.29, 26.96], [2.88, 6.78, 25.48], [1.44, 5.29, 24.91], [1.44, 6.79, 23.91], [0.0, 5.29, 23.38], [1.44, 6.79, 21.88], [0.0, 5.34, 21.34], [2.88, 6.64, 19.29], [1.44, 5.18, 19.92], [1.44, 3.79, 29.01], [0.0, 2.29, 28.6], [0.0, 3.79, 27.58], [1.44, 2.29, 26.96], [2.88, 3.79, 25.48], [1.44, 2.29, 24.91], [1.44, 3.79, 23.94], [0.0, 2.28, 23.37], [1.44, 3.78, 21.91], [0.0, 2.25, 21.32], [0.0, 3.78, 20.35], [1.44, 2.37, 19.88]], "relaxed_positions_A": [[0.0, 1.67, 6.83], [1.44, 0.83, 9.03], [0.0, 0.0, 10.15], [0.0, 1.67, 11.29], [1.44, 0.83, 13.43], [0.0, 1.69, 15.63], [0.0, 14.92, 16.68], [1.44, 0.83, 17.77], [1.44, 4.16, 6.83], [0.0, 3.33, 9.03], [1.44, 2.5, 10.15], [1.44, 4.16, 11.29], [0.0, 3.33, 13.43], [1.44, 4.16, 15.63], [1.44, 2.54, 16.77], [0.0, 3.37, 17.96], [0.0, 6.65, 6.83], [1.44, 5.82, 9.03], [0.0, 4.99, 10.15], [0.0, 6.65, 11.29], [1.44, 5.82, 13.43], [0.0, 6.65, 15.53], [0.0, 5.0, 16.73], [1.44, 5.97, 17.76], [1.44, 9.15, 6.83], [0.0, 8.31, 9.03], [1.44, 7.49, 10.15], [1.44, 9.15, 11.29], [0.0, 8.31, 13.43], [1.44, 9.15, 15.51], [1.44, 7.52, 16.61], [0.0, 8.33, 17.77], [0.0, 11.64, 6.83], [1.44, 10.81, 9.03], [0.0, 9.98, 10.15], [0.0, 11.64, 11.29], [1.44, 10.81, 13.43], [0.0, 11.66, 15.64], [0.0, 9.97, 16.62], [1.44, 10.59, 17.83], [1.44, 14.14, 6.83], [0.0, 13.3, 9.03], [1.44, 12.47, 10.15], [1.44, 14.13, 11.29], [2.88, 13.3, 13.43], [1.44, 14.07, 15.63], [1.44, 12.42, 16.85], [0.0, 13.31, 17.96], [1.44, 0.8, 29.14], [0.0, 14.27, 28.73], [0.0, 0.8, 27.7], [1.44, 14.27, 27.09], [2.88, 0.8, 25.6], [1.44, 14.27, 25.04], [1.44, 0.8, 24.06], [0.0, 14.25, 23.49], [1.44, 0.81, 22.06], [0.0, 14.38, 21.46], [0.0, 0.87, 19.37], [1.44, 14.45, 19.96], [1.44, 12.78, 29.14], [0.0, 11.28, 28.73], [0.0, 12.77, 27.7], [1.44, 11.28, 27.09], [2.88, 12.77, 25.6], [1.44, 11.28, 25.04], [1.44, 12.75, 24.04], [0.0, 11.24, 23.4], [1.44, 12.82, 21.98], [2.88, 11.29, 21.32], [2.88, 12.94, 20.39], [1.44, 11.57, 19.9], [1.44, 9.78, 29.14], [0.0, 8.29, 28.73], [0.0, 9.78, 27.7], [1.44, 8.28, 27.09], [2.88, 9.78, 25.6], [1.44, 8.28, 25.04], [1.44, 9.79, 24.0], [0.0, 8.32, 23.42], [1.44, 9.77, 21.8], [0.0, 8.25, 21.32], [2.88, 9.76, 19.92], [1.44, 8.04, 19.86], [1.44, 6.79, 29.14], [0.0, 5.29, 28.73], [0.0, 6.79, 27.7], [1.44, 5.29, 27.09], [2.88, 6.79, 25.6], [1.44, 5.29, 25.04], [1.44, 6.8, 24.01], [0.0, 5.29, 23.47], [1.44, 6.77, 21.98], [0.0, 5.29, 21.42], [2.88, 6.62, 19.37], [1.44, 5.13, 19.98], [1.44, 3.8, 29.14], [0.0, 2.3, 28.73], [0.0, 3.8, 27.7], [1.44, 2.3, 27.09], [2.88, 3.8, 25.6], [1.44, 2.3, 25.04], [1.44, 3.8, 24.06], [0.0, 2.32, 23.5], [1.44, 3.76, 22.01], [0.0, 2.21, 21.47], [0.0, 3.69, 20.44], [1.44, 2.2, 19.98]], "largest_force_eV_per_A": 0.014}, "notes_on_the_results": {"warnings": ["The crystals have begun to react or mix, and the values include that. These atoms have lost at least half of their shortest bonds to their own crystal, and are bonded to the other: 2 B of NiB (from B to V)."]}, "run_times": ["structure search with the learned potential PET-MAD and D3 (108 atoms): 187 s on 16 vCPUs (AMD EPYC).", "r²SCAN+rVV10 relaxation of a slab in our DFT code, 3 runs (48 to 108 atoms): 32 to 463 s each on 16 vCPUs (AMD EPYC, Intel Xeon).", "r²SCAN+rVV10 single point of a slab in our DFT code, 3 runs (48 to 108 atoms): 14 to 230 s each on 16 vCPUs (AMD EPYC, Intel Xeon)."]}